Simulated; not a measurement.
{"formula": "Ti2InN", "space_group": "P6_3/mmc", "property": "relaxed structure and formation energy", "method": {"name": "r²SCAN", "program": "dft", "known_error": "On compounds other than oxides and halides in our tests, it missed measured formation enthalpies by 0.06 eV per atom and volumes by 1.6% on average. Its competing phases and elements may have used any of our builds. Put on one zero, their energies agreed within 0.13 meV per atom in nine of ten, but about one magnetic run in fifty ended in another state."}, "notes": ["A learned potential took the relaxation's first steps, and DFT finished it. No distortion of lower symmetry was looked for, except any that an order of spins or orbitals brings, so the crystal may be unstable against one.", "The hull is built from a list of measured and predicted phases of these elements, in the same method. Most of those were relaxed by a learned potential and then loosely by DFT, which in a few left the potential's cell as it was.", "In our tests the cohesive energies of 22 transition metals missed by 0.4 eV per atom on average, and a compound carries its elements' errors in proportion.", "The states at the Fermi level are averaged over about 0.1 eV.", "The formation energy is relative to ω-Ti (lower in r²SCAN than its usual form), tetragonal In and N₂ molecules.", "Our list of phases has no other structure of this formula, so none was compared."], "values": {"formation_energy_eV_per_atom": -1.21, "energy_above_hull_meV_per_atom": 0, "cohesive_energy_eV_per_atom": 5.35, "band_gap_eV": 0.0, "states_at_fermi_level_per_eV_per_atom": 0.54, "unenhanced_sommerfeld_coefficient_mJ_per_K2_per_mol_of_atoms": 1.28, "density_g_per_cm3": 6.52, "volume_Å3_per_atom": 14.3, "magnetic_order": "none", "dimensions_of_bonding": 3, "is_polar": false, "nearest_neighbours_Å": {"Ti–N": 2.09, "Ti–In": 2.97}, "neighbours": {"Ti": "3 N at 2.09 Å, 9 Ti (3 at 2.85 and 6 at 3.07 Å) and 3 In at 2.97 Å", "In": "6 Ti at 2.97 Å and 6 In at 3.07 Å [anticuboctahedron]", "N": "6 Ti at 2.09 Å [NTi₆ octahedron, angles 86 to 94°]"}, "lowest_mixture_of_other_formulas": [{"formula": "InTi4N3", "space_group": "P6_3/mmc", "share_of_atoms": 0.476, "formation_energy_eV_per_atom": -1.591, "structure_is_by_analogy": true}, {"formula": "Ti3InN", "space_group": "Cmcm", "share_of_atoms": 0.357, "formation_energy_eV_per_atom": -1.004, "structure_is_from": "OQMD"}, {"formula": "Ti2In5", "space_group": "P4/mbm", "share_of_atoms": 0.167, "formation_energy_eV_per_atom": -0.251, "structure_is_from": "the Materials Project"}], "energy_above_that_mixture_meV_per_atom": -52}, "measured": ["Measured: band gap 0 eV (Cr2AlC type, a metal, no gap).", "Measured: density 6.54 g/cm³ (hexagonal, X-ray density).", "Measured: density 6.54 g/cm³ (theoretical density from lattice parameters)."], "structure": {"cell": {"a": 3.068, "c": 14.036}, "sites": [["Ti", "4f", "1/3", "2/3", 0.5797], ["In", "2c", "1/3", "2/3", 0.25], ["N", "2a", 0, 0, 0]], "relaxed_in": "r²SCAN", "before_relaxation": {"source": "a calculated one from the Materials Project", "space_group": "P6_3/mmc", "cell": {"a": 3.074, "c": 14.024}, "sites": [["Ti", "4f", "1/3", "2/3", 0.5799], ["In", "2c", "1/3", "2/3", 0.25], ["N", "2a", 0, 0, 0]]}}, "notes_on_the_results": {"notes": ["Through its 3 N, Ti shares edges with 3 Ti, and corners with 9 Ti (Ti–N–Ti 94 to 180°). That count leaves out In.", "The relaxed crystal is itself among the listed phases, one from the Materials Project, and the Materials Project or the COD lists a sample in its space group.", "No lower state came from starting with parallel or opposed spins."]}, "run_times": {"relaxation_and_ground_state": ["r²SCAN single point, 11 runs: from 5 s (8 atoms, 432 k-points, light settings) to 16 s (16 atoms, 216 k-points, spin-polarised, light settings) on 4 vCPUs, summing to 1.9 min.", "r²SCAN relaxation, 2 runs (8 atoms): 26 s (432 k-points, 7 steps) and 53 s (1,024 k-points, 5 steps) on 4 vCPUs (Intel Xeon Platinum 8259CL).", "r²SCAN single point with band energies (8 atoms, 507 k-points, bands at 164 k-points): 13 s on 4 vCPUs (Intel Xeon 6975P-C).", "Together these used 14 vCPU-minutes."]}}